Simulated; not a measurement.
{"material": "amorphous Sc₀.₉Ga₀.₁O₁.₅ on GaN", "family": "amorphous insulators on GaN and silicon carbide", "design": {"channel": "GaN", "host": "Sc", "guest": "Ga", "share": 0.1, "nitrogen": 0}, "what": "one periodic stack of amorphous Sc₀.₉Ga₀.₁O₁.₅ and GaN(0001), with two interfaces", "formula": "Ga125Sc41H18N120O78", "method": "Quenched from the melt with the learned potential PET-MAD, and partly relaxed in r²SCAN with the channel's inner planes held. The barriers use this stack's line-up, HSE06 edges for the channel, and dielectric-dependent PBE0 edges for the vibrating glass. The channel is two mirrored halves, whose backs are capped with hydrogen and face each other across a gap.", "check_against_measurements": {"summary": "Barriers for holes were compared with 18 photoemission values from three groups, mostly of simple oxides on GaN. A change of insulator within one group's values was 0.63 eV off, against 1.03 eV for predicting no change, but among the metal oxides alone it was hardly better than predicting no change. Barriers for electrons failed the same check (1.6 eV off, no better than no change), and oxynitrides, the interface's own dipole and the other properties are unchecked.", "properties": {"barrier for holes": {"bar": "missed, with an error in a change of 0.63 eV, where 0.5 was allowed and predicting no change gives 1.03", "least_change_taken_as_resolved": "0.65 eV"}}, "failed": {"barrier for electrons": "an error in a change of 1.63 eV, against a bar of 0.50 and 1.60 for predicting no change"}}, "known_limit": "Against 12 measured cases on GaN and SiC, ten of this method's conduction edges were within about 0.8 eV, as often high as low. MgO's was about 3 eV too low, and that of an oxide of Al and Ti 1.5 eV too high. So a change in the barrier for electrons between insulators was no better than predicting none.", "caveats": ["By our own rule, a cell is partly crystallised if its cations' strongest Bragg peak is over half a perfect crystal's. Glassy ones have 0.15 to 0.4 of it, and some lie between.", "The hybrid's gaps of these glasses can miss those of real films by about 2 eV either way. Silica's is 9.9 eV against a measured 8.9 (Afanas'ev and Stesmans, 2000), and MgO's barriers on GaN are 2.3 eV for holes and 0.1 for electrons, against a measured 1.2 and 2.8 (Supardan and colleagues, 2019)."], "quench_ps": 13.8, "partly_crystallised": false, "strongest_bragg_peak_of_the_cations": 0.392, "barriers_ev": {"electrons": 2.047, "holes": 0.708}, "r2scan_gap_at_one_k_point_ev": 2.128, "largest_force_left_ev_angstrom": 0.093, "structure_from_learned_potential": {"lattice_angstrom": [[9.567, 5.524, 0.0], [-9.567, 5.524, 0.0], [0.0, 0.0, 46.698]], "sites_fractional": [["Ga", 0.0045, 0.5024, 0.6007], ["Ga", 0.167, 0.8331, 0.5982], ["Ga", 0.0011, 0.0007, 0.5992], ["Ga", 0.1706, 0.3351, 0.5997], ["Ga", 0.3355, 0.6665, 0.5988], ["Ga", 0.337, 0.1693, 0.6008], ["Ga", 0.505, 0.5017, 0.6009], ["Ga", 0.67, 0.8355, 0.6005], ["Ga", 0.5044, 0.0043, 0.5985], ["Ga", 0.6697, 0.336, 0.6008], ["Ga", 0.8372, 0.6691, 0.601], ["Ga", 0.8359, 0.1676, 0.5998], ["N", 0.1686, 0.6654, 0.5858], ["N", 0.3354, 0.0024, 0.5866], ["N", 0.1698, 0.1675, 0.5869], ["N", 0.3382, 0.5006, 0.5867], ["N", 0.5031, 0.8353, 0.5867], ["N", 0.5044, 0.3361, 0.5868], ["N", 0.6704, 0.6688, 0.5874], ["N", 0.8336, 0.0013, 0.5862], ["N", 0.671, 0.1711, 0.5866], ["N", 0.8368, 0.5023, 0.5875], ["N", 0.0003, 0.8339, 0.5863], ["N", 0.0028, 0.3348, 0.587], ["Ga", 0.1667, 0.666, 0.5445], ["Ga", 0.3337, 0.0009, 0.5448], ["Ga", 0.1675, 0.1666, 0.5451], ["Ga", 0.3341, 0.4997, 0.545], ["Ga", 0.5007, 0.8334, 0.5449], ["Ga", 0.5009, 0.334, 0.5452], ["Ga", 0.6672, 0.6669, 0.5454], ["Ga", 0.8331, 0.0001, 0.5448], ["Ga", 0.6676, 0.1677, 0.5448], ["Ga", 0.834, 0.5003, 0.5454], ["Ga", 0.9994, 0.833, 0.5447], ["Ga", 0.0004, 0.3336, 0.5451], ["N", 0.0, 0.5, 0.5315], ["N", 0.1667, 0.8333, 0.5315], ["N", 0.0, 0.0, 0.5315], ["N", 0.1667, 0.3333, 0.5315], ["N", 0.3333, 0.6667, 0.5315], ["N", 0.3333, 0.1667, 0.5315], ["N", 0.5, 0.5, 0.5315], ["N", 0.6667, 0.8333, 0.5315], ["N", 0.5, 0.0, 0.5315], ["N", 0.6667, 0.3333, 0.5315], ["N", 0.8333, 0.6667, 0.5315], ["N", 0.8333, 0.1667, 0.5315], ["Ga", 0.0, 0.5, 0.4896], ["Ga", 0.1667, 0.8333, 0.4896], ["Ga", 0.0, 0.0, 0.4896], ["Ga", 0.1667, 0.3333, 0.4896], ["Ga", 0.3333, 0.6667, 0.4896], ["Ga", 0.3333, 0.1667, 0.4896], ["Ga", 0.5, 0.5, 0.4896], ["Ga", 0.6667, 0.8333, 0.4896], ["Ga", 0.5, 0.0, 0.4896], ["Ga", 0.6667, 0.3333, 0.4896], ["Ga", 0.8333, 0.6667, 0.4896], ["Ga", 0.8333, 0.1667, 0.4896], ["N", 0.1667, 0.6667, 0.4759], ["N", 0.3333, 1.0, 0.4759], ["N", 0.1667, 0.1667, 0.4759], ["N", 0.3333, 0.5, 0.4759], ["N", 0.5, 0.8333, 0.4759], ["N", 0.5, 0.3333, 0.4759], ["N", 0.6667, 0.6667, 0.4759], ["N", 0.8333, 1.0, 0.4759], ["N", 0.6667, 0.1667, 0.4759], ["N", 0.8333, 0.5, 0.4759], ["N", 0.0, 0.8333, 0.4759], ["N", 1.0, 0.3333, 0.4759], ["Ga", 0.1667, 0.6667, 0.434], ["Ga", 0.3333, 1.0, 0.434], ["Ga", 0.1667, 0.1667, 0.434], ["Ga", 0.3333, 0.5, 0.434], ["Ga", 0.5, 0.8333, 0.434], ["Ga", 0.5, 0.3333, 0.434], ["Ga", 0.6667, 0.6667, 0.434], ["Ga", 0.8333, 1.0, 0.434], ["Ga", 0.6667, 0.1667, 0.434], ["Ga", 0.8333, 0.5, 0.434], ["Ga", 0.0, 0.8333, 0.434], ["Ga", 1.0, 0.3333, 0.434], ["N", 0.0, 0.5, 0.4203], ["N", 0.1667, 0.8333, 0.4203], ["N", 0.0, 0.0, 0.4203], ["N", 0.1667, 0.3333, 0.4203], ["N", 0.3333, 0.6667, 0.4203], ["N", 0.3333, 0.1667, 0.4203], ["N", 0.5, 0.5, 0.4203], ["N", 0.6667, 0.8333, 0.4203], ["N", 0.5, 0.0, 0.4203], ["N", 0.6667, 0.3333, 0.4203], ["N", 0.8333, 0.6667, 0.4203], ["N", 0.8333, 0.1667, 0.4203], ["Ga", 0.0, 0.5, 0.3784], ["Ga", 0.1667, 0.8333, 0.3784], ["Ga", 0.0, 0.0, 0.3784], ["Ga", 0.1667, 0.3333, 0.3784], ["Ga", 0.3333, 0.6667, 0.3784], ["Ga", 0.3333, 0.1667, 0.3784], ["Ga", 0.5, 0.5, 0.3784], ["Ga", 0.6667, 0.8333, 0.3784], ["Ga", 0.5, 0.0, 0.3784], ["Ga", 0.6667, 0.3333, 0.3784], ["Ga", 0.8333, 0.6667, 0.3784], ["Ga", 0.8333, 0.1667, 0.3784], ["N", 0.1667, 0.6667, 0.3647], ["N", 0.3333, 1.0, 0.3647], ["N", 0.1667, 0.1667, 0.3647], ["N", 0.3333, 0.5, 0.3647], ["N", 0.5, 0.8333, 0.3647], ["N", 0.5, 0.3333, 0.3647], ["N", 0.6667, 0.6667, 0.3647], ["N", 0.8333, 1.0, 0.3647], ["N", 0.6667, 0.1667, 0.3647], ["N", 0.8333, 0.5, 0.3647], ["N", 0.0, 0.8333, 0.3647], ["N", 1.0, 0.3333, 0.3647], ["H", 0.3333, 1.0, 0.3428], ["H", 0.1667, 0.1667, 0.3428], ["H", 0.3333, 0.5, 0.3428], ["H", 0.5, 0.8333, 0.3428], ["H", 0.6667, 0.6667, 0.3428], ["H", 0.6667, 0.1667, 0.3428], ["H", 0.8333, 0.5, 0.3428], ["H", 0.0, 0.8333, 0.3428], ["H", 1.0, 0.3333, 0.3428], ["Ga", 0.0037, 0.5062, 0.9961], ["Ga", 0.1646, 0.831, 0.9981], ["Ga", 0.005, 0.0043, 1.0], ["Ga", 0.1693, 0.3393, 0.9983], ["Ga", 0.3363, 0.6693, 0.0012], ["Ga", 0.3334, 0.1676, 0.9998], ["Ga", 0.4971, 0.4998, 0.9985], ["Ga", 0.6653, 0.8338, 0.999], ["Ga", 0.4943, 0.9978, 0.0025], ["Ga", 0.6666, 0.3336, 0.9997], ["Ga", 0.832, 0.669, 0.998], ["Ga", 0.8336, 0.1678, 0.0072], ["N", 0.1669, 0.6677, 0.0134], ["N", 0.3273, 0.9988, 0.0141], ["N", 0.1679, 0.1721, 0.0134], ["N", 0.3346, 0.5015, 0.0142], ["N", 0.5038, 0.8361, 0.0148], ["N", 0.5003, 0.3339, 0.0135], ["N", 0.6653, 0.6673, 0.0125], ["N", 0.8343, 0.0002, 0.0135], ["N", 0.6658, 0.1672, 0.0142], ["N", 0.8352, 0.5024, 0.0119], ["N", 0.9979, 0.8332, 0.0131], ["N", 0.0002, 0.3377, 0.0124], ["Ga", 0.1664, 0.6673, 0.0551], ["Ga", 0.3312, 0.9994, 0.0557], ["Ga", 0.1674, 0.1679, 0.0552], ["Ga", 0.3341, 0.5003, 0.0555], ["Ga", 0.5007, 0.833, 0.0561], ["Ga", 0.4997, 0.3336, 0.0553], ["Ga", 0.6664, 0.666, 0.0548], ["Ga", 0.8334, 0.9979, 0.0562], ["Ga", 0.6652, 0.1671, 0.0567], ["Ga", 0.8344, 0.501, 0.0544], ["Ga", 0.9998, 0.8327, 0.055], ["Ga", 0.003, 0.3369, 0.0556], ["N", 0.0, 0.5, 0.0693], ["N", 0.1667, 0.8333, 0.0693], ["N", 0.0, 0.0, 0.0693], ["N", 0.1667, 0.3333, 0.0693], ["N", 0.3333, 0.6667, 0.0693], ["N", 0.3333, 0.1667, 0.0693], ["N", 0.5, 0.5, 0.0693], ["N", 0.6667, 0.8333, 0.0693], ["N", 0.5, 0.0, 0.0693], ["N", 0.6667, 0.3333, 0.0693], ["N", 0.8333, 0.6667, 0.0693], ["N", 0.8333, 0.1667, 0.0693], ["Ga", 0.0, 0.5, 0.1112], ["Ga", 0.1667, 0.8333, 0.1112], ["Ga", 0.0, 0.0, 0.1112], ["Ga", 0.1667, 0.3333, 0.1112], ["Ga", 0.3333, 0.6667, 0.1112], ["Ga", 0.3333, 0.1667, 0.1112], ["Ga", 0.5, 0.5, 0.1112], ["Ga", 0.6667, 0.8333, 0.1112], ["Ga", 0.5, 0.0, 0.1112], ["Ga", 0.6667, 0.3333, 0.1112], ["Ga", 0.8333, 0.6667, 0.1112], ["Ga", 0.8333, 0.1667, 0.1112], ["N", 0.1667, 0.6667, 0.1249], ["N", 0.3333, 1.0, 0.1249], ["N", 0.1667, 0.1667, 0.1249], ["N", 0.3333, 0.5, 0.1249], ["N", 0.5, 0.8333, 0.1249], ["N", 0.5, 0.3333, 0.1249], ["N", 0.6667, 0.6667, 0.1249], ["N", 0.8333, 1.0, 0.1249], ["N", 0.6667, 0.1667, 0.1249], ["N", 0.8333, 0.5, 0.1249], ["N", 0.0, 0.8333, 0.1249], ["N", 1.0, 0.3333, 0.1249], ["Ga", 0.1667, 0.6667, 0.1668], ["Ga", 0.3333, 1.0, 0.1668], ["Ga", 0.1667, 0.1667, 0.1668], ["Ga", 0.3333, 0.5, 0.1668], ["Ga", 0.5, 0.8333, 0.1668], ["Ga", 0.5, 0.3333, 0.1668], ["Ga", 0.6667, 0.6667, 0.1668], ["Ga", 0.8333, 1.0, 0.1668], ["Ga", 0.6667, 0.1667, 0.1668], ["Ga", 0.8333, 0.5, 0.1668], ["Ga", 0.0, 0.8333, 0.1668], ["Ga", 1.0, 0.3333, 0.1668], ["N", 0.0, 0.5, 0.1806], ["N", 0.1667, 0.8333, 0.1806], ["N", 0.0, 0.0, 0.1806], ["N", 0.1667, 0.3333, 0.1806], ["N", 0.3333, 0.6667, 0.1806], ["N", 0.3333, 0.1667, 0.1806], ["N", 0.5, 0.5, 0.1806], ["N", 0.6667, 0.8333, 0.1806], ["N", 0.5, 0.0, 0.1806], ["N", 0.6667, 0.3333, 0.1806], ["N", 0.8333, 0.6667, 0.1806], ["N", 0.8333, 0.1667, 0.1806], ["Ga", 0.0, 0.5, 0.2225], ["Ga", 0.1667, 0.8333, 0.2225], ["Ga", 0.0, 0.0, 0.2225], ["Ga", 0.1667, 0.3333, 0.2225], ["Ga", 0.3333, 0.6667, 0.2225], ["Ga", 0.3333, 0.1667, 0.2225], ["Ga", 0.5, 0.5, 0.2225], ["Ga", 0.6667, 0.8333, 0.2225], ["Ga", 0.5, 0.0, 0.2225], ["Ga", 0.6667, 0.3333, 0.2225], ["Ga", 0.8333, 0.6667, 0.2225], ["Ga", 0.8333, 0.1667, 0.2225], ["N", 0.1667, 0.6667, 0.2362], ["N", 0.3333, 1.0, 0.2362], ["N", 0.1667, 0.1667, 0.2362], ["N", 0.3333, 0.5, 0.2362], ["N", 0.5, 0.8333, 0.2362], ["N", 0.5, 0.3333, 0.2362], ["N", 0.6667, 0.6667, 0.2362], ["N", 0.8333, 1.0, 0.2362], ["N", 0.6667, 0.1667, 0.2362], ["N", 0.8333, 0.5, 0.2362], ["N", 0.0, 0.8333, 0.2362], ["N", 1.0, 0.3333, 0.2362], ["H", 0.3333, 1.0, 0.258], ["H", 0.1667, 0.1667, 0.258], ["H", 0.3333, 0.5, 0.258], ["H", 0.5, 0.8333, 0.258], ["H", 0.6667, 0.6667, 0.258], ["H", 0.6667, 0.1667, 0.258], ["H", 0.8333, 0.5, 0.258], ["H", 0.0, 0.8333, 0.258], ["H", 1.0, 0.3333, 0.258], ["Sc", 0.6808, 0.5065, 0.6662], ["O", 0.4994, 0.9854, 0.74], ["O", 0.9268, 0.6131, 0.7551], ["O", 0.3424, 0.5066, 0.6828], ["Sc", 0.6718, 0.996, 0.6653], ["O", 0.7806, 0.1291, 0.8406], ["O", 0.4451, 0.9065, 0.7964], ["O", 0.6596, 0.319, 0.9602], ["O", 0.536, 0.1776, 0.7986], ["O", 0.8706, 0.3275, 0.8869], ["Sc", 0.5159, 0.1461, 0.9364], ["Sc", 0.0144, 0.1647, 0.6617], ["O", 0.0595, 0.1096, 0.8424], ["O", 0.8518, 0.9971, 0.9022], ["Sc", 0.0111, 0.8064, 0.7599], ["O", 0.199, 0.1557, 0.9036], ["Ga", 0.6806, 0.6833, 0.7289], ["O", 0.5185, 0.5084, 0.641], ["Sc", 0.3408, 0.3369, 0.6658], ["O", 0.4802, 0.9945, 0.9637], ["O", 0.4931, 0.8396, 0.6831], ["O", 0.4018, 0.3547, 0.8525], ["O", 0.416, 0.6132, 0.8482], ["Ga", 0.6656, 0.1324, 0.7272], ["O", 0.6862, 0.6348, 0.8175], ["Sc", 0.5164, 0.8645, 0.94], ["O", 0.3617, 0.1807, 0.7393], ["O", 0.8435, 1.0, 0.6877], ["O", 0.1994, 0.7053, 0.8492], ["O", 0.4724, 0.9158, 0.8558], ["Sc", 0.5056, 0.6728, 0.6662], ["O", 0.6728, 0.1617, 0.6864], ["Sc", 0.1214, 0.9749, 0.827], ["O", 0.0269, 0.8545, 0.6857], ["Sc", 0.9947, 0.2315, 0.827], ["Sc", 0.4182, 0.2353, 0.8205], ["O", 0.8712, 0.515, 0.8481], ["O", 0.8513, 0.5027, 0.6877], ["O", 0.6186, 0.0623, 0.915], ["Sc", 0.2315, 0.2332, 0.7696], ["O", 0.8436, 0.6703, 0.6415], ["O", 0.1732, 0.1833, 0.6862], ["O", 0.5132, 0.3373, 0.6879], ["Sc", 0.6526, 0.4713, 0.9387], ["O", 0.9798, 0.8478, 0.8563], ["O", 0.3393, 0.6669, 0.6386], ["Sc", 0.2926, 0.4392, 0.8683], ["O", 0.1148, 0.6402, 0.9041], ["O", 0.2049, 0.8968, 0.7402], ["O", 0.8364, 0.1678, 0.6401], ["Sc", 0.1788, 0.5084, 0.6664], ["O", 0.2906, 0.4612, 0.9094], ["Ga", 0.5268, 0.3363, 0.7298], ["O", 0.3612, 0.691, 0.9628], ["O", 0.6759, 0.3002, 0.7362], ["Sc", 0.4888, 0.5418, 0.8168], ["O", 0.3055, 0.0622, 0.8473], ["Sc", 0.584, 0.0872, 0.8327], ["Sc", 0.1859, 0.0324, 0.7098], ["Sc", 0.0215, 0.6895, 0.6667], ["O", 0.8668, 0.8143, 0.7346], ["O", 0.3393, 0.0131, 0.9087], ["O", 0.6718, 0.8362, 0.6406], ["O", 0.8195, 0.6687, 0.9572], ["Sc", 0.2207, 0.5675, 0.9345], ["O", 0.0011, 0.858, 0.9143], ["Sc", 0.0465, 0.2719, 0.7263], ["O", 0.1652, 0.8117, 0.6367], ["O", 0.0055, 0.8092, 0.8014], ["O", 0.7897, 0.5237, 0.9063], ["O", 0.6794, 0.3399, 0.6413], ["Sc", 0.8674, 0.6821, 0.8315], ["O", 0.6771, 0.6738, 0.6872], ["Sc", 0.3208, 0.8331, 0.7179], ["Sc", 0.4906, 0.8051, 0.7655], ["Sc", 0.985, 0.6615, 0.9324], ["O", 0.0528, 0.0837, 0.7385], ["O", 0.3974, 0.3632, 0.7932], ["O", 0.3654, 0.1946, 0.6396], ["Sc", 0.317, 0.3332, 0.9369], ["O", 0.3287, 0.1632, 0.9599], ["O", 0.175, 0.3371, 0.6396], ["Sc", 0.8513, 0.8742, 0.9382], ["O", 0.1083, 0.4006, 0.8506], ["Ga", 0.748, 0.3928, 0.8767], ["O", 0.498, 0.3132, 0.9149], ["O", 0.5125, 0.013, 0.6386], ["Ga", 0.8477, 0.9737, 0.7306], ["O", 0.0104, 0.0077, 0.9605], ["O", 0.0288, 0.5326, 0.9571], ["O", 0.3866, 0.753, 0.9097], ["Sc", 0.0401, 0.5262, 0.8674], ["O", 0.6504, 0.8298, 0.7397], ["Sc", 0.3732, 0.751, 0.8294], ["O", 0.1005, 0.2988, 0.7895], ["O", 0.8274, 0.1323, 0.7366], ["Sc", 0.3937, 0.0414, 0.7719], ["Sc", 0.3809, 0.1881, 0.8823], ["O", 0.5869, 0.2457, 0.8597], ["O", 0.342, 0.9937, 0.6864], ["Sc", 0.8447, 0.3359, 0.6641], ["Sc", 0.2161, 0.5008, 0.766], ["O", 0.319, 0.692, 0.7432], ["Sc", 0.4957, 0.1638, 0.6654], ["O", 0.0078, 0.4994, 0.6408], ["O", 0.2437, 0.378, 0.7406], ["O", 0.0088, 0.3288, 0.6854], ["Sc", 0.3077, 0.8361, 0.8855], ["O", 0.0347, 0.4322, 0.7425], ["O", 0.9819, 0.9995, 0.638], ["O", 0.1871, 0.3707, 0.9598], ["O", 0.494, 0.4815, 0.9589], ["O", 0.1905, 0.6881, 0.6851], ["Sc", 0.3383, 0.8428, 0.6569], ["Sc", 0.8794, 0.4626, 0.732], ["Sc", 0.8601, 0.8448, 0.6663], ["O", 0.6778, 0.8516, 0.959], ["O", 0.2501, 0.0804, 0.7922], ["O", 0.1412, 0.8245, 0.9588], ["Sc", 0.0153, 0.0039, 0.883], ["Sc", 0.7737, 0.1211, 0.8879], ["O", 0.3988, 0.6362, 0.7921], ["Sc", 0.1776, 0.9964, 0.937], ["O", 0.5884, 0.5109, 0.7415]]}, "structure_after_r2scan": {"lattice_angstrom": [[9.567, 5.524, 0.0], [-9.567, 5.524, 0.0], [0.0, 0.0, 46.698]], "sites_fractional": [["Ga", 0.0021, 0.4989, 0.6015], ["Ga", 0.1648, 0.8296, 0.5989], ["Ga", 0.9988, 0.9971, 0.5996], ["Ga", 0.1683, 0.3316, 0.6001], ["Ga", 0.3333, 0.6628, 0.5993], ["Ga", 0.3352, 0.166, 0.601], ["Ga", 0.5031, 0.4981, 0.6014], ["Ga", 0.6682, 0.8321, 0.6009], ["Ga", 0.5021, 0.0006, 0.599], ["Ga", 0.6676, 0.3325, 0.6016], ["Ga", 0.8348, 0.6652, 0.6016], ["Ga", 0.8335, 0.1644, 0.6004], ["N", 0.1667, 0.6621, 0.5861], ["N", 0.3334, 0.9987, 0.5868], ["N", 0.1677, 0.1644, 0.5871], ["N", 0.3364, 0.4973, 0.587], ["N", 0.5011, 0.832, 0.587], ["N", 0.503, 0.3331, 0.587], ["N", 0.6687, 0.6656, 0.5876], ["N", 0.8318, 0.9986, 0.5864], ["N", 0.6688, 0.1679, 0.587], ["N", 0.835, 0.499, 0.5879], ["N", 0.9984, 0.8305, 0.5866], ["N", 0.0008, 0.3318, 0.5873], ["Ga", 0.1663, 0.6655, 0.5449], ["Ga", 0.3333, 0.0003, 0.5451], ["Ga", 0.1671, 0.1664, 0.5453], ["Ga", 0.3341, 0.4995, 0.5452], ["Ga", 0.5005, 0.8332, 0.5451], ["Ga", 0.5007, 0.3336, 0.5454], ["Ga", 0.6671, 0.6665, 0.5456], ["Ga", 0.8328, 0.9999, 0.545], ["Ga", 0.6674, 0.1676, 0.5452], ["Ga", 0.8336, 0.5, 0.5458], ["Ga", 0.9992, 0.8326, 0.545], ["Ga", 0.0001, 0.3334, 0.5454], ["N", 0.0, 0.5, 0.5315], ["N", 0.1667, 0.8333, 0.5315], ["N", 0.0, 0.0, 0.5315], ["N", 0.1667, 0.3333, 0.5315], ["N", 0.3333, 0.6667, 0.5315], ["N", 0.3333, 0.1667, 0.5315], ["N", 0.5, 0.5, 0.5315], ["N", 0.6667, 0.8333, 0.5315], ["N", 0.5, 0.0, 0.5315], ["N", 0.6667, 0.3333, 0.5315], ["N", 0.8333, 0.6667, 0.5315], ["N", 0.8333, 0.1667, 0.5315], ["Ga", 0.0, 0.5, 0.4896], ["Ga", 0.1667, 0.8333, 0.4896], ["Ga", 0.0, 0.0, 0.4896], ["Ga", 0.1667, 0.3333, 0.4896], ["Ga", 0.3333, 0.6667, 0.4896], ["Ga", 0.3333, 0.1667, 0.4896], ["Ga", 0.5, 0.5, 0.4896], ["Ga", 0.6667, 0.8333, 0.4896], ["Ga", 0.5, 0.0, 0.4896], ["Ga", 0.6667, 0.3333, 0.4896], ["Ga", 0.8333, 0.6667, 0.4896], ["Ga", 0.8333, 0.1667, 0.4896], ["N", 0.1667, 0.6667, 0.4759], ["N", 0.3333, 1.0, 0.4759], ["N", 0.1667, 0.1667, 0.4759], ["N", 0.3333, 0.5, 0.4759], ["N", 0.5, 0.8333, 0.4759], ["N", 0.5, 0.3333, 0.4759], ["N", 0.6667, 0.6667, 0.4759], ["N", 0.8333, 1.0, 0.4759], ["N", 0.6667, 0.1667, 0.4759], ["N", 0.8333, 0.5, 0.4759], ["N", 0.0, 0.8333, 0.4759], ["N", 1.0, 0.3333, 0.4759], ["Ga", 0.1667, 0.6667, 0.434], ["Ga", 0.3333, 1.0, 0.434], ["Ga", 0.1667, 0.1667, 0.434], ["Ga", 0.3333, 0.5, 0.434], ["Ga", 0.5, 0.8333, 0.434], ["Ga", 0.5, 0.3333, 0.434], ["Ga", 0.6667, 0.6667, 0.434], ["Ga", 0.8333, 1.0, 0.434], ["Ga", 0.6667, 0.1667, 0.434], ["Ga", 0.8333, 0.5, 0.434], ["Ga", 0.0, 0.8333, 0.434], ["Ga", 1.0, 0.3333, 0.434], ["N", 0.0, 0.5, 0.4203], ["N", 0.1667, 0.8333, 0.4203], ["N", 0.0, 0.0, 0.4203], ["N", 0.1667, 0.3333, 0.4203], ["N", 0.3333, 0.6667, 0.4203], ["N", 0.3333, 0.1667, 0.4203], ["N", 0.5, 0.5, 0.4203], ["N", 0.6667, 0.8333, 0.4203], ["N", 0.5, 0.0, 0.4203], ["N", 0.6667, 0.3333, 0.4203], ["N", 0.8333, 0.6667, 0.4203], ["N", 0.8333, 0.1667, 0.4203], ["Ga", 0.0, 0.5, 0.3784], ["Ga", 0.1667, 0.8333, 0.3784], ["Ga", 0.0, 0.0, 0.3784], ["Ga", 0.1667, 0.3333, 0.3784], ["Ga", 0.3333, 0.6667, 0.3784], ["Ga", 0.3333, 0.1667, 0.3784], ["Ga", 0.5, 0.5, 0.3784], ["Ga", 0.6667, 0.8333, 0.3784], ["Ga", 0.5, 0.0, 0.3784], ["Ga", 0.6667, 0.3333, 0.3784], ["Ga", 0.8333, 0.6667, 0.3784], ["Ga", 0.8333, 0.1667, 0.3784], ["N", 0.1667, 0.6667, 0.3647], ["N", 0.3333, 1.0, 0.3647], ["N", 0.1667, 0.1667, 0.3647], ["N", 0.3333, 0.5, 0.3647], ["N", 0.5, 0.8333, 0.3647], ["N", 0.5, 0.3333, 0.3647], ["N", 0.6667, 0.6667, 0.3647], ["N", 0.8333, 1.0, 0.3647], ["N", 0.6667, 0.1667, 0.3647], ["N", 0.8333, 0.5, 0.3647], ["N", 0.0, 0.8333, 0.3647], ["N", 1.0, 0.3333, 0.3647], ["H", 0.3333, 1.0, 0.3428], ["H", 0.1667, 0.1667, 0.3428], ["H", 0.3333, 0.5, 0.3428], ["H", 0.5, 0.8333, 0.3428], ["H", 0.6667, 0.6667, 0.3428], ["H", 0.6667, 0.1667, 0.3428], ["H", 0.8333, 0.5, 0.3428], ["H", 0.0, 0.8333, 0.3428], ["H", 1.0, 0.3333, 0.3428], ["Ga", 0.0028, 0.5068, 0.9966], ["Ga", 0.1635, 0.8314, 0.9986], ["Ga", 0.004, 0.0042, 0.0007], ["Ga", 0.1681, 0.3391, 0.999], ["Ga", 0.3349, 0.6693, 0.0012], ["Ga", 0.3324, 0.1681, 0.0001], ["Ga", 0.4953, 0.4998, 0.9991], ["Ga", 0.6637, 0.834, 0.9994], ["Ga", 0.4932, 0.998, 0.0026], ["Ga", 0.6654, 0.3338, 1.0], ["Ga", 0.8308, 0.6695, 0.9986], ["Ga", 0.8328, 0.1681, 0.007], ["N", 0.1664, 0.6682, 0.0137], ["N", 0.3268, 0.9994, 0.0144], ["N", 0.1672, 0.1722, 0.0139], ["N", 0.3334, 0.5021, 0.0145], ["N", 0.5023, 0.8364, 0.015], ["N", 0.4996, 0.3343, 0.0139], ["N", 0.6639, 0.6676, 0.013], ["N", 0.8333, 0.0006, 0.0138], ["N", 0.665, 0.1673, 0.0143], ["N", 0.834, 0.5026, 0.0122], ["N", 0.9971, 0.8333, 0.0136], ["N", 0.9991, 0.338, 0.0128], ["Ga", 0.1666, 0.6673, 0.0551], ["Ga", 0.331, 0.9995, 0.0556], ["Ga", 0.1673, 0.1679, 0.0553], ["Ga", 0.334, 0.5004, 0.0555], ["Ga", 0.5003, 0.8331, 0.056], ["Ga", 0.4995, 0.3336, 0.0553], ["Ga", 0.6662, 0.6661, 0.0549], ["Ga", 0.8332, 0.9981, 0.0561], ["Ga", 0.665, 0.1671, 0.0565], ["Ga", 0.8343, 0.5011, 0.0545], ["Ga", 0.9997, 0.8325, 0.0551], ["Ga", 0.0025, 0.3368, 0.0555], ["N", 0.0, 0.5, 0.0693], ["N", 0.1667, 0.8333, 0.0693], ["N", 0.0, 0.0, 0.0693], ["N", 0.1667, 0.3333, 0.0693], ["N", 0.3333, 0.6667, 0.0693], ["N", 0.3333, 0.1667, 0.0693], ["N", 0.5, 0.5, 0.0693], ["N", 0.6667, 0.8333, 0.0693], ["N", 0.5, 0.0, 0.0693], ["N", 0.6667, 0.3333, 0.0693], ["N", 0.8333, 0.6667, 0.0693], ["N", 0.8333, 0.1667, 0.0693], ["Ga", 0.0, 0.5, 0.1112], ["Ga", 0.1667, 0.8333, 0.1112], ["Ga", 0.0, 0.0, 0.1112], ["Ga", 0.1667, 0.3333, 0.1112], ["Ga", 0.3333, 0.6667, 0.1112], ["Ga", 0.3333, 0.1667, 0.1112], ["Ga", 0.5, 0.5, 0.1112], ["Ga", 0.6667, 0.8333, 0.1112], ["Ga", 0.5, 0.0, 0.1112], ["Ga", 0.6667, 0.3333, 0.1112], ["Ga", 0.8333, 0.6667, 0.1112], ["Ga", 0.8333, 0.1667, 0.1112], ["N", 0.1667, 0.6667, 0.1249], ["N", 0.3333, 1.0, 0.1249], ["N", 0.1667, 0.1667, 0.1249], ["N", 0.3333, 0.5, 0.1249], ["N", 0.5, 0.8333, 0.1249], ["N", 0.5, 0.3333, 0.1249], ["N", 0.6667, 0.6667, 0.1249], ["N", 0.8333, 1.0, 0.1249], ["N", 0.6667, 0.1667, 0.1249], ["N", 0.8333, 0.5, 0.1249], ["N", 0.0, 0.8333, 0.1249], ["N", 1.0, 0.3333, 0.1249], ["Ga", 0.1667, 0.6667, 0.1668], ["Ga", 0.3333, 1.0, 0.1668], ["Ga", 0.1667, 0.1667, 0.1668], ["Ga", 0.3333, 0.5, 0.1668], ["Ga", 0.5, 0.8333, 0.1668], ["Ga", 0.5, 0.3333, 0.1668], ["Ga", 0.6667, 0.6667, 0.1668], ["Ga", 0.8333, 1.0, 0.1668], ["Ga", 0.6667, 0.1667, 0.1668], ["Ga", 0.8333, 0.5, 0.1668], ["Ga", 0.0, 0.8333, 0.1668], ["Ga", 1.0, 0.3333, 0.1668], ["N", 0.0, 0.5, 0.1806], ["N", 0.1667, 0.8333, 0.1806], ["N", 0.0, 0.0, 0.1806], ["N", 0.1667, 0.3333, 0.1806], ["N", 0.3333, 0.6667, 0.1806], ["N", 0.3333, 0.1667, 0.1806], ["N", 0.5, 0.5, 0.1806], ["N", 0.6667, 0.8333, 0.1806], ["N", 0.5, 0.0, 0.1806], ["N", 0.6667, 0.3333, 0.1806], ["N", 0.8333, 0.6667, 0.1806], ["N", 0.8333, 0.1667, 0.1806], ["Ga", 0.0, 0.5, 0.2225], ["Ga", 0.1667, 0.8333, 0.2225], ["Ga", 0.0, 0.0, 0.2225], ["Ga", 0.1667, 0.3333, 0.2225], ["Ga", 0.3333, 0.6667, 0.2225], ["Ga", 0.3333, 0.1667, 0.2225], ["Ga", 0.5, 0.5, 0.2225], ["Ga", 0.6667, 0.8333, 0.2225], ["Ga", 0.5, 0.0, 0.2225], ["Ga", 0.6667, 0.3333, 0.2225], ["Ga", 0.8333, 0.6667, 0.2225], ["Ga", 0.8333, 0.1667, 0.2225], ["N", 0.1667, 0.6667, 0.2362], ["N", 0.3333, 1.0, 0.2362], ["N", 0.1667, 0.1667, 0.2362], ["N", 0.3333, 0.5, 0.2362], ["N", 0.5, 0.8333, 0.2362], ["N", 0.5, 0.3333, 0.2362], ["N", 0.6667, 0.6667, 0.2362], ["N", 0.8333, 1.0, 0.2362], ["N", 0.6667, 0.1667, 0.2362], ["N", 0.8333, 0.5, 0.2362], ["N", 0.0, 0.8333, 0.2362], ["N", 1.0, 0.3333, 0.2362], ["H", 0.3333, 1.0, 0.258], ["H", 0.1667, 0.1667, 0.258], ["H", 0.3333, 0.5, 0.258], ["H", 0.5, 0.8333, 0.258], ["H", 0.6667, 0.6667, 0.258], ["H", 0.6667, 0.1667, 0.258], ["H", 0.8333, 0.5, 0.258], ["H", 0.0, 0.8333, 0.258], ["H", 1.0, 0.3333, 0.258], ["Sc", 0.6728, 0.4961, 0.6673], ["O", 0.4834, 0.9651, 0.7406], ["O", 0.9408, 0.6067, 0.7606], ["O", 0.3365, 0.4975, 0.6833], ["Sc", 0.6651, 0.987, 0.6653], ["O", 0.7734, 0.1288, 0.8446], ["O", 0.4038, 0.8772, 0.7943], ["O", 0.6537, 0.3187, 0.9607], ["O", 0.5185, 0.1574, 0.8018], ["O", 0.8635, 0.3339, 0.8906], ["Sc", 0.5118, 0.1455, 0.9362], ["Sc", 0.0078, 0.156, 0.6618], ["O", 0.0511, 0.1076, 0.8442], ["O", 0.8522, 0.0015, 0.9045], ["Sc", 0.004, 0.7982, 0.7617], ["O", 0.1936, 0.1556, 0.9051], ["Ga", 0.6743, 0.6679, 0.729], ["O", 0.5122, 0.4998, 0.6414], ["Sc", 0.3328, 0.327, 0.6657], ["O", 0.479, 0.9954, 0.964], ["O", 0.4883, 0.8309, 0.6833], ["O", 0.3873, 0.3458, 0.852], ["O", 0.3907, 0.5994, 0.8486], ["Ga", 0.6509, 0.11, 0.7277], ["O", 0.6639, 0.6301, 0.82], ["Sc", 0.5116, 0.8637, 0.9398], ["O", 0.3459, 0.1753, 0.7394], ["O", 0.8367, 0.9901, 0.6882], ["O", 0.1821, 0.7013, 0.8495], ["O", 0.4554, 0.9063, 0.8552], ["Sc", 0.4986, 0.6639, 0.6662], ["O", 0.6652, 0.1508, 0.6873], ["Sc", 0.1055, 0.968, 0.8281], ["O", 0.0165, 0.8425, 0.6866], ["Sc", 0.9813, 0.2243, 0.8282], ["Sc", 0.3977, 0.2224, 0.8199], ["O", 0.8553, 0.5122, 0.8497], ["O", 0.8415, 0.4929, 0.689], ["O", 0.6152, 0.06, 0.9157], ["Sc", 0.2185, 0.2273, 0.7693], ["O", 0.8361, 0.6607, 0.6421], ["O", 0.1662, 0.1737, 0.6861], ["O", 0.5031, 0.3245, 0.6882], ["Sc", 0.6445, 0.4711, 0.9395], ["O", 0.9653, 0.8416, 0.8576], ["O", 0.333, 0.6582, 0.6391], ["Sc", 0.2735, 0.4255, 0.8689], ["O", 0.1069, 0.6405, 0.9045], ["O", 0.1962, 0.8925, 0.7414], ["O", 0.83, 0.1603, 0.6406], ["Sc", 0.172, 0.4988, 0.667], ["O", 0.2807, 0.4586, 0.9097], ["Ga", 0.5172, 0.3166, 0.7296], ["O", 0.3588, 0.6907, 0.9629], ["O", 0.6541, 0.2693, 0.7393], ["Sc", 0.4661, 0.5282, 0.8174], ["O", 0.2901, 0.0546, 0.8491], ["Sc", 0.5765, 0.0892, 0.8371], ["Sc", 0.1737, 0.0246, 0.7106], ["Sc", 0.0131, 0.679, 0.6672], ["O", 0.8587, 0.8003, 0.7358], ["O", 0.3344, 0.0125, 0.9095], ["O", 0.6666, 0.8281, 0.6408], ["O", 0.8143, 0.6683, 0.9584], ["Sc", 0.216, 0.5707, 0.9342], ["O", 0.9965, 0.8572, 0.9155], ["Sc", 0.0204, 0.2554, 0.7266], ["O", 0.1588, 0.8042, 0.6373], ["O", 0.9806, 0.8079, 0.8025], ["O", 0.7846, 0.5287, 0.9077], ["O", 0.6732, 0.3319, 0.642], ["Sc", 0.8475, 0.6774, 0.8325], ["O", 0.6687, 0.6646, 0.6875], ["Sc", 0.3027, 0.8215, 0.7184], ["Sc", 0.4643, 0.7803, 0.7652], ["Sc", 0.9785, 0.6616, 0.9329], ["O", 0.0406, 0.0725, 0.7388], ["O", 0.3909, 0.3548, 0.7919], ["O", 0.359, 0.1858, 0.6398], ["Sc", 0.3097, 0.3318, 0.9371], ["O", 0.3241, 0.1618, 0.9606], ["O", 0.1689, 0.3291, 0.6399], ["Sc", 0.8472, 0.8749, 0.9389], ["O", 0.0879, 0.3898, 0.8527], ["Ga", 0.7393, 0.394, 0.8791], ["O", 0.4913, 0.3134, 0.9157], ["O", 0.5061, 0.0041, 0.6391], ["Ga", 0.8353, 0.9548, 0.7313], ["O", 0.0068, 0.0059, 0.9616], ["O", 0.0261, 0.5343, 0.9579], ["O", 0.3759, 0.7534, 0.9102], ["Sc", 0.0271, 0.5239, 0.8682], ["O", 0.6313, 0.8008, 0.7412], ["Sc", 0.3518, 0.7398, 0.8291], ["O", 0.0893, 0.2917, 0.7911], ["O", 0.8075, 0.1046, 0.7383], ["Sc", 0.3795, 0.0244, 0.773], ["Sc", 0.3726, 0.1863, 0.8829], ["O", 0.5793, 0.2396, 0.8639], ["O", 0.3348, 0.9847, 0.687], ["Sc", 0.8375, 0.3278, 0.6655], ["Sc", 0.1795, 0.4865, 0.7661], ["O", 0.2908, 0.6742, 0.7433], ["Sc", 0.4871, 0.1527, 0.6655], ["O", 0.0003, 0.4915, 0.6417], ["O", 0.2167, 0.3686, 0.7411], ["O", 0.0015, 0.3185, 0.6854], ["Sc", 0.2945, 0.8332, 0.8853], ["O", 0.9921, 0.4034, 0.743], ["O", 0.9753, 0.9906, 0.6383], ["O", 0.182, 0.3685, 0.9607], ["O", 0.487, 0.4794, 0.96], ["O", 0.1829, 0.6789, 0.6852], ["Sc", 0.3315, 0.8338, 0.6575], ["Sc", 0.8445, 0.4576, 0.7356], ["Sc", 0.8529, 0.8352, 0.6663], ["O", 0.6747, 0.8539, 0.9598], ["O", 0.2359, 0.0724, 0.7929], ["O", 0.1378, 0.8247, 0.9597], ["Sc", 0.0094, 0.0015, 0.8842], ["Sc", 0.7771, 0.1283, 0.8904], ["O", 0.3703, 0.6155, 0.7922], ["Sc", 0.174, 0.9957, 0.9377], ["O", 0.6439, 0.4975, 0.7375]]}, "definitions": "The barrier for holes is the channel's valence edge less the insulator's, and that for electrons is the insulator's conduction edge less the channel's. By our own rule, the glass's valence edge passes over one filled level for every 20 anions, which in oxides usually puts it 0.2 to 0.7 eV under the highest, and with nitrogen can put it further. Its conduction edge passes over up to as many empty levels that are spread over fewer than ten atoms.", "run_times": ["r²SCAN and HSE06 on the channel's crystal (4 atoms): 11 s on 16 vCPUs (Intel Xeon).", "melt, quench and vibrations of the glass with PET-MAD, 6 runs (105 atoms): 1,717 to 2,238 s each on 4 vCPUs (AMD EPYC).", "r²SCAN relaxation of the glass in the DFT code, 6 runs (105 atoms): 118 to 232 s each on 16 vCPUs (AMD EPYC, Intel Xeon).", "levels of the glass in the DFT code, once with HSE06 and twice with dielectric-dependent PBE0, 6 runs (105 atoms): 243 to 508 s each on 16 vCPUs (AMD EPYC, Intel Xeon).", "melt and quench of the insulator on the channel with PET-MAD, 10 runs (292 atoms): 1,080 to 1,748 s each on 16 vCPUs (AMD EPYC).", "r²SCAN relaxation of the stack in the DFT code, 10 runs (382 atoms): 403 to 910 s each on 16 vCPUs (AMD EPYC, Intel Xeon)."]}